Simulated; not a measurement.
{"formula": "Zr2IrSi2", "space_group": "Immm", "property": "electric field gradients and quadrupole couplings", "method": {"name": "r²SCAN", "program": "dft", "known_error": "These runs use's own PAW data, which differ from the ground state's."}, "notes": ["The gradients are for atoms at rest. Vzz is the tensor's principal value of largest size. A coupling is the size of eQVzz/h, for the isotope's tabulated quadrupole moment Q (Stone, IAEA, INDC(NDS)-0833, 2021).", "Spin–orbit coupling is left out, which can move the gradients at and beside Ir. In our tests it moved some heavy elements' by next to nothing, and Bi's in Bi₂Se₃ by over half."], "caution": "Some of these results are doubtful; see the notes after them.", "structure": {"cell": {"a": 3.79, "b": 5.313, "c": 8.302}, "sites": [["Zr", "4i", 0, 0, 0.2932], ["Ir", "2b", 0, 0.5, 0.5], ["Si", "4g", 0, 0.2742, 0]], "relaxed_in": "r²SCAN", "starting_structure": "a calculated one from the Alexandria database"}, "values": {"sites": {"Zr": {"Vzz_1e21_V_per_m2": -0.69, "asymmetry": 0.54, "isotope": "91Zr", "quadrupole_coupling_size_MHz": 2.94, "highest_NQR_line_MHz": 0.839}, "Ir": {"Vzz_1e21_V_per_m2": 10.0, "asymmetry": 0.09, "Vzz_axis": "along b", "isotope": "191Ir", "quadrupole_coupling_size_MHz": 198, "highest_NQR_line_MHz": 98.9}, "Si": {"Vzz_1e21_V_per_m2": 2.71, "asymmetry": 0.52}}}, "ground_state": {"method": "r²SCAN", "program": "dft", "energy_above_hull_meV_per_atom": 34, "magnetic_order": "none"}, "notes_on_the_results": {"notes": ["By Löwdin's projections in the DFT code, Ir's d orbitals hold 8.04 electrons, and dxy + dx²−y² − (dxz + dyz)/2 − dz² is +0.11, with z along the axis of Vzz. These counts move charge from anions to cations, so they compare only between sites with like neighbours, and to about 0.03 electron. A positive imbalance makes Vzz more positive, but uneven p orbitals, which aren't counted, often outweigh it.", "The gradient at Ir is less sure than the known error says.", "At Zr and Si, a coarser mesh of k-points may change the gradient by up to a quarter, or by 0.04 × 10²¹ V/m² where it is small.", "The remaining notes are on the crystal's structure and ground state.", "Another structure of this formula, one from Alexandria in space group P4/mbm, lies 21 meV per atom below the crystal."]}, "run_times": {"this_property": ["r²SCAN single point with electric field gradients (5 atoms, 5,184 k-points): 44 s on 4 vCPUs (Intel Xeon).", "r²SCAN single point with electric field gradients on a coarser k-mesh as a check (5 atoms, 2,304 k-points): 22 s on 4 vCPUs (Intel Xeon).", "r²SCAN single point (5 atoms, 1,080 k-points): 19 s on 4 vCPUs (Intel Xeon).", "Together these used 5.7 vCPU-minutes."]}}